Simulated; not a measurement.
{"material": "amorphous SiO₂/largely crystalline HfO₂ with an oxide layer of 75% Ti and 25% In", "family": "dipole layers between amorphous silica and largely crystalline hafnia", "design": {"dopant": "In", "codopant": "Ti", "share": 75}, "added_cations_1e14_per_cm2": {"In": 1.81, "Ti": 5.44}, "method": "Learned potentials made this structure. NEP89 quenched the two films, and PET-MAD relaxed them, and then, with every mass set to 25 u, melted the middle of the stack at 5000 K, held it at 3200 K for 4.5 ps, cooled it to 1400 K in 9 ps and then to 100 K, and relaxed it. r²SCAN at 500 eV (PAW, Γ point, dipole correction) then relaxed it for up to 12 steps, towards 0.12 eV/Å. Atoms tagged 0 stayed where the potentials put them, and those tagged 2 moved as one body. The undoped stacks' and crystalline oxides' values were calculated beforehand in the DFT code, with the same PAW files. A threshold shift is the vacuum step of a blank, which is the same stack with a layer of HfO₂, less this stack's.", "check_against_measurements": "This method missed its check: for six elements, differences between mean shifts were 0.32 V off, where 0.25 was allowed and predicting no change gives 0.44. That supports a large change's direction, and not its size. The other quantities are unchecked. No measured shift was compared for In. Measured with Ti alone, in other stacks: about +0.25 V for 1 nm of its oxide (Maeng et al., Applied Physics Letters 96, 082905, 2010).", "limits": "There is no silicon channel, gate metal or fixed charge, and the layer was put at the interface by hand. The potentials have no explicit long-range electrostatics. PET-MAD's energies favour large dipoles more than r²SCAN's do, so it probably exaggerates differences between layers. The slab's free faces can set its gap. The melt's height is fixed by an assumed volume for each oxide, which the added thickness mostly repeats.", "note": "This is one small glass. Its step scatters from glass to glass by 0.6 to 1.2 V, depending on the layer, so only the mean of many is a prediction. A state's shares are as the DFT code divides it among the atoms, and another division would give other shares.", "zero_of_the_shifts": "The blank only adds HfO₂ to HfO₂, which should shift nothing, yet its vacuum step lies 0.26 ± 0.05 V from that of the stack with no layer, for an unknown cause. So the zero of these shifts is unsure by about that much, and those from the blank were mostly more negative than the measured ones. This layer's mean shift is negative from the blank and positive from the stack with no layer, so the calculation doesn't show which way it moves a threshold.", "threshold_shift_of_all_cells_V": {"mean": -0.133, "standard_error": 0.06, "cells": 127, "mean_from_the_stack_with_no_layer": 0.128}, "r2SCAN": {"vacuum_step_hafnia_less_silica_eV": -1.358, "slab_gap_eV": 3.436, "highest_filled_state_shares": {"Si": 0.0, "O": 0.95, "Hf": 0.05, "Ti": 0.0, "In": 0.0}, "lowest_empty_state_shares": {"Si": 0.0, "O": 0.33, "Hf": 0.03, "Ti": 0.4, "In": 0.24}, "threshold_shift_V": -0.554, "largest_force_left_eV_per_angstrom": 0.069, "dopants": {"In": {"effective_coordination_number": 4.33, "oxygen_bond_angstrom": 2.084, "share_of_its_oxygens_on_Si": 0.22, "share_of_its_oxygens_on_Hf": 0.44}, "Ti": {"effective_coordination_number": 3.98, "oxygen_bond_angstrom": 1.854, "share_of_its_oxygens_on_Si": 0.2, "share_of_its_oxygens_on_Hf": 0.45}}, "Si_O_Si_bridges": 45, "oxygens_on_one_Si": 6, "O_O_bonds": 0}, "structure_from_the_learned_potentials": {"cell_angstrom": [10.5, 10.5, 29.0], "elements": "Si Si O O O O Si Si O Si Si Si O O Si O O O O O Si Si Si O Si Si O O Si Si O Si O O O O O Si Si O O O O O O O O O O O Si O Si O O O Si O O O Si O O O O O O O O Si Si O O O O O O O O Hf Hf O Hf Hf O O Hf O O Hf Hf O O O Hf O O O O O O O Hf O O Hf Hf Hf Hf O O Hf Hf O O O Hf Hf O O O O O O Hf O O Hf Hf O O O O Hf O O Hf O O O Hf O Hf O Ti O In Ti O In O Ti O Ti O O O O Ti O O O O O Ti O O", "tags": "01010001011101111101010101100000111011110001101110110101101000011001101012222211222222211221121212121111111222211221222111212212121221111122111111111111111111111111111", "positions_angstrom": [[0.085, 1.847, 6.279], [1.063, 8.155, 9.283], [5.733, 1.923, 8.941], [1.324, 3.568, 11.644], [9.48, 2.924, 5.647], [9.494, 8.159, 6.218], [8.336, 3.964, 6.274], [10.012, 0.44, 12.724], [6.788, 7.422, 5.989], [2.704, 2.829, 11.127], [6.801, 1.423, 10.107], [2.146, 10.177, 11.51], [6.843, 3.628, 5.7], [7.332, 6.454, 15.714], [4.63, 8.344, 11.33], [3.854, 3.285, 12.155], [6.147, 8.67, 11.908], [10.14, 1.123, 14.209], [8.656, 5.58, 6.17], [8.022, 5.983, 13.071], [0.212, 9.227, 6.57], [10.24, 3.222, 11.335], [4.4, 2.756, 8.546], [9.781, 3.927, 14.509], [8.275, 7.118, 6.65], [8.792, 7.081, 9.711], [1.502, 9.16, 10.447], [4.267, 8.167, 5.207], [3.259, 9.254, 5.958], [3.869, 7.798, 8.326], [1.657, 8.867, 5.846], [5.261, 3.991, 5.961], [6.475, 1.848, 11.677], [8.128, 5.762, 10.356], [10.081, 1.642, 11.643], [4.216, 2.88, 5.336], [3.622, 9.571, 11.851], [6.426, 1.882, 13.331], [7.769, 5.085, 11.778], [3.4, 3.266, 9.716], [1.594, 2.156, 5.73], [10.28, 0.24, 6.083], [2.362, 7.375, 8.754], [4.695, 8.139, 9.699], [2.426, 1.224, 11.076], [8.092, 7.309, 8.271], [7.872, 1.987, 14.013], [5.816, 3.301, 13.806], [8.276, 1.843, 9.597], [3.715, 9.208, 7.528], [4.992, 4.232, 12.791], [8.487, 8.307, 10.683], [5.203, 6.975, 5.886], [3.955, 7.012, 11.932], [8.313, 3.641, 7.855], [6.917, 10.325, 10.194], [7.524, 9.376, 11.371], [0.012, 2.103, 7.88], [10.422, 7.046, 9.617], [4.516, 6.73, 7.326], [3.172, 1.799, 6.007], [5.078, 5.465, 5.261], [3.427, 1.845, 7.618], [9.63, 7.605, 14.526], [10.158, 3.625, 9.781], [3.462, 0.288, 5.45], [4.916, 3.97, 7.573], [0.96, 10.157, 12.652], [5.574, 0.746, 14.087], [9.313, 2.744, 8.748], [9.219, 2.371, 14.771], [0.502, 9.185, 8.188], [0.422, 9.474, 19.805], [4.338, 4.268, 21.98], [1.862, 2.512, 23.738], [4.671, 6.017, 23.792], [9.921, 2.51, 23.792], [1.862, 6.015, 23.738], [5.383, 0.797, 17.851], [9.461, 5.988, 18.369], [3.228, 9.514, 22.265], [7.111, 9.516, 23.736], [5.816, 7.763, 23.366], [0.564, 4.26, 23.367], [4.338, 0.765, 21.981], [1.81, 7.765, 21.779], [0.563, 7.761, 23.366], [5.694, 2.426, 19.834], [8.29, 7.776, 18.144], [0.567, 0.761, 23.368], [8.479, 9.513, 22.264], [0.068, 9.531, 16.343], [5.651, 9.532, 19.776], [9.591, 0.762, 21.98], [4.261, 2.579, 18.366], [7.061, 7.761, 21.779], [2.956, 2.553, 20.083], [1.862, 9.513, 23.738], [0.285, 7.663, 17.964], [7.112, 6.016, 23.739], [0.418, 5.941, 19.788], [2.944, 9.54, 20.109], [6.837, 4.27, 19.687], [4.298, 2.736, 16.251], [5.715, 6.101, 19.923], [1.567, 7.717, 19.645], [1.603, 4.223, 19.63], [3.227, 6.017, 22.265], [5.813, 0.764, 23.367], [4.67, 9.514, 23.791], [7.108, 2.513, 23.736], [4.119, 9.522, 18.416], [9.534, 9.528, 18.331], [9.921, 6.011, 23.789], [1.811, 4.264, 21.782], [8.883, 3.888, 11.957], [8.478, 2.511, 22.266], [8.478, 6.012, 22.264], [4.668, 2.517, 23.793], [8.211, 9.487, 20.112], [5.434, 4.286, 18.246], [2.047, 4.924, 15.499], [9.588, 4.26, 21.981], [8.179, 2.474, 20.109], [3.228, 2.516, 22.264], [7.06, 0.763, 21.78], [8.259, 4.278, 18.251], [5.813, 4.265, 23.368], [9.395, 2.46, 18.415], [7.058, 4.265, 21.782], [8.214, 6.057, 20.102], [1.811, 0.766, 21.78], [9.589, 7.763, 21.977], [6.89, 7.796, 19.643], [6.293, 9.466, 16.174], [2.929, 5.989, 20.111], [6.82, 0.729, 19.636], [2.963, 4.311, 18.078], [4.339, 7.766, 21.978], [9.921, 9.511, 23.791], [1.513, 0.815, 19.734], [2.84, 0.796, 18.209], [4.275, 6.022, 18.492], [5.064, 7.868, 14.575], [0.365, 7.732, 15.887], [1.43, 2.428, 15.86], [1.578, 0.481, 16.364], [5.916, 7.569, 16.027], [0.394, 2.555, 19.922], [3.354, 7.07, 13.849], [10.017, 5.878, 16.283], [8.774, 6.052, 14.734], [0.288, 4.102, 17.934], [3.779, 4.427, 15.729], [0.224, 0.832, 18.115], [8.215, 0.675, 18.193], [5.468, 7.768, 17.984], [9.249, 2.434, 16.371], [0.574, 3.971, 16.02], [4.517, 5.966, 16.403], [8.589, 10.136, 12.411], [4.18, 5.103, 13.92], [2.981, 7.791, 18.219], [3.592, 10.075, 16.178], [5.222, 0.335, 15.874], [6.14, 4.769, 11.75], [1.878, 7.724, 15.022]]}, "structure_after_r2SCAN": {"cell_angstrom": [10.5, 10.5, 29.0], "elements": "Si Si O O O O Si Si O Si Si Si O O Si O O O O O Si Si Si O Si Si O O Si Si O Si O O O O O Si Si O O O O O O O O O O O Si O Si O O O Si O O O Si O O O O O O O O Si Si O O O O O O O O Hf Hf O Hf Hf O O Hf O O Hf Hf O O O Hf O O O O O O O Hf O O Hf Hf Hf Hf O O Hf Hf O O O Hf Hf O O O O O O Hf O O Hf Hf O O O O Hf O O Hf O O O Hf O Hf O Ti O In Ti O In O Ti O Ti O O O O Ti O O O O O Ti O O", "tags": "01010001011101111101010101100000111011110001101110110101101000011001101012222211222222211221121212121111111222211221222111212212121221111122111111111111111111111111111", "positions_angstrom": [[0.085, 1.847, 6.279], [1.092, 8.19, 9.292], [5.733, 1.923, 8.941], [1.396, 3.593, 11.615], [9.48, 2.924, 5.647], [9.494, 8.159, 6.218], [8.336, 3.964, 6.274], [10.073, 0.453, 12.65], [6.788, 7.422, 5.989], [2.782, 2.89, 11.124], [6.815, 1.447, 10.126], [2.228, 10.212, 11.508], [6.843, 3.628, 5.7], [7.905, 6.204, 15.89], [4.694, 8.364, 11.311], [3.913, 3.528, 12.055], [6.203, 8.702, 11.896], [10.088, 1.132, 14.121], [8.656, 5.58, 6.17], [8.389, 5.979, 13.196], [0.212, 9.227, 6.57], [10.349, 3.206, 11.284], [4.4, 2.756, 8.546], [10.187, 3.913, 14.578], [8.275, 7.118, 6.65], [8.822, 7.109, 9.715], [1.596, 9.24, 10.396], [4.267, 8.167, 5.207], [3.259, 9.254, 5.958], [3.869, 7.798, 8.326], [1.657, 8.867, 5.846], [5.261, 3.991, 5.961], [6.62, 1.827, 11.75], [8.22, 5.814, 10.469], [10.205, 1.613, 11.529], [4.216, 2.88, 5.336], [3.693, 9.583, 11.851], [6.651, 1.84, 13.421], [8.012, 5.106, 11.911], [3.394, 3.287, 9.678], [1.594, 2.156, 5.73], [10.28, 0.24, 6.083], [2.362, 7.375, 8.754], [4.708, 8.138, 9.69], [2.575, 1.273, 11.161], [8.092, 7.309, 8.271], [7.964, 2.492, 14.13], [5.556, 2.958, 13.836], [8.286, 1.865, 9.618], [3.715, 9.208, 7.528], [5.147, 4.157, 12.832], [8.521, 8.38, 10.627], [5.203, 6.975, 5.886], [4.107, 7.033, 11.984], [8.313, 3.641, 7.855], [6.903, 10.349, 10.168], [7.556, 9.422, 11.338], [0.012, 2.103, 7.88], [10.452, 7.086, 9.645], [4.516, 6.73, 7.326], [3.172, 1.799, 6.007], [5.078, 5.465, 5.261], [3.427, 1.845, 7.618], [10.192, 7.425, 14.6], [10.182, 3.643, 9.751], [3.462, 0.288, 5.45], [4.916, 3.97, 7.573], [1.02, 10.169, 12.626], [6.24, 0.523, 14.246], [9.313, 2.744, 8.748], [9.423, 2.442, 14.818], [0.502, 9.185, 8.188], [0.978, 9.321, 19.906], [4.879, 4.097, 22.092], [2.402, 2.341, 23.849], [5.211, 5.846, 23.903], [10.461, 2.339, 23.904], [2.402, 5.844, 23.85], [5.974, 0.618, 17.937], [10.004, 5.838, 18.45], [3.768, 9.343, 22.376], [7.651, 9.345, 23.848], [6.356, 7.592, 23.478], [1.105, 4.089, 23.479], [4.879, 0.594, 22.092], [2.351, 7.594, 21.891], [1.104, 7.59, 23.478], [6.244, 2.241, 19.948], [8.848, 7.609, 18.25], [1.107, 0.59, 23.479], [9.019, 9.342, 22.376], [0.608, 9.382, 16.442], [6.209, 9.358, 19.883], [10.131, 0.591, 22.091], [4.814, 2.413, 18.482], [7.601, 7.59, 21.891], [3.495, 2.353, 20.194], [2.402, 9.342, 23.849], [0.84, 7.518, 18.085], [7.653, 5.845, 23.851], [0.966, 5.75, 19.857], [3.496, 9.378, 20.216], [7.4, 4.094, 19.798], [4.743, 2.601, 16.413], [6.263, 5.918, 20.044], [2.121, 7.542, 19.757], [2.134, 4.041, 19.746], [3.768, 5.846, 22.377], [6.354, 0.592, 23.479], [5.21, 9.342, 23.903], [7.649, 2.342, 23.848], [4.678, 9.323, 18.539], [10.096, 9.364, 18.437], [10.462, 5.84, 23.901], [2.351, 4.093, 21.893], [9.082, 3.881, 12.012], [9.018, 2.34, 22.377], [9.019, 5.841, 22.376], [5.208, 2.346, 23.904], [8.766, 9.318, 20.216], [6.012, 4.104, 18.354], [2.583, 4.651, 15.655], [10.129, 4.088, 22.092], [8.734, 2.3, 20.202], [3.768, 2.345, 22.376], [7.601, 0.592, 21.892], [8.835, 4.125, 18.379], [6.354, 4.094, 23.48], [9.927, 2.29, 18.48], [7.599, 4.094, 21.893], [8.766, 5.9, 20.21], [2.351, 0.595, 21.891], [10.13, 7.592, 22.089], [7.448, 7.616, 19.755], [6.975, 9.197, 16.325], [3.473, 5.837, 20.241], [7.383, 0.557, 19.743], [3.528, 4.144, 18.272], [4.88, 7.594, 22.09], [10.461, 9.34, 23.903], [2.06, 0.66, 19.845], [3.397, 0.618, 18.303], [4.824, 5.826, 18.62], [5.698, 7.686, 14.676], [0.884, 7.576, 16.003], [1.78, 2.147, 15.8], [2.19, 0.288, 16.5], [6.479, 7.312, 16.162], [0.921, 2.387, 20.029], [3.898, 7.1, 13.973], [10.572, 5.738, 16.392], [9.303, 5.887, 14.797], [0.872, 3.852, 17.973], [4.345, 4.248, 15.756], [0.787, 0.684, 18.198], [8.778, 0.503, 18.292], [6.025, 7.572, 18.106], [9.604, 2.376, 16.414], [1.065, 3.748, 16.074], [5.084, 5.765, 16.516], [8.625, 10.195, 12.362], [4.579, 5.125, 14.0], [3.541, 7.607, 18.345], [4.24, 9.814, 16.334], [5.896, 0.033, 16.024], [6.428, 4.666, 11.984], [2.45, 7.584, 15.252]]}, "run_times": ["melt and quench of 2 cells with the learned potential PET-MAD, 64 runs (167 atoms): 2,274 to 6,223 s each on 4 vCPUs (AMD EPYC, Intel Xeon).", "r²SCAN relaxation, 128 runs (167 atoms): 106 to 886 s each on 16 vCPUs (AMD EPYC, Intel Xeon).", "HSE06 single point, 4 runs (167 atoms): 436 to 831 s each on 16 vCPUs (AMD EPYC, Intel Xeon)."]}